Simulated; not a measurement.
{"defect": "interstitial C", "place": "7.3 Å into the 4H-SiC from interface 2, 4H-SiC(11-20) under nitrided SiO₂", "stack": "nitrided SiO₂ on 4H-SiC(11-20)", "series": ["interstitial C in a stack of nitrided SiO₂ on 4H-SiC(11-20), by its depth at interface 2, 4H-SiC(11-20) under nitrided SiO₂"], "model": "The clean cell has 251 atoms and is 10.7 × 10.1 Å in the plane. It repeats 15 Å of 4H-SiC and 12 Å of amorphous SiO₂, with no vacuum. In the plane the 4H-SiC has r²SCAN's lattice constant (a = 3.078 Å). The film is one small, fully bonded network of about 2.3 g/cm³, which stands in for the glass. Each face has seven Si–O and one C–Si bonds to the film, with six threefold N atoms in place of C. The cell is one of 48 networks that were annealed by switching bonds under a model of springs, with four H atoms on chosen sorts of site. The learned potential PET-MAD relaxed the lowest, and r²SCAN chose among eight for a low energy, a clean gap, a small field in the channel and a usual density. The cell was aged until 47 anneals and pushes with PET-MAD proposed nothing that r²SCAN put 0.01 eV lower. r²SCAN then relaxed its atoms and its period. A real interface has many local structures, and this is only one.", "method": "Plane-wave PAW DFT in our DFT code, with waves that fade out about a cutoff of 510 eV and end at 561, the one k-point (¼, ¼, ¼) and 0.01 eV of Gaussian smearing. The meta-GGA r²SCAN and the screened hybrid HSE06 each relaxed all the atoms, at a fixed lattice. The learned potential PET-MAD, which knows no charge, relaxed 70 starts near this site and proposed 31 forms. Rough neutral single points, and then the relaxed states' orbitals, suggested which charges could be stable with the Fermi level between about -0.2 and 3.4 eV on HSE06's scale below. No charge past ±4 was tried, nor past ±2 in a cell that differs from the clean one only by an O atom or an added H. r²SCAN relaxed the likeliest forms, and some that were built by rule, with the charge +4, +3, +2, +1, 0, −1 or −2. In each charge that it held, it also relaxed any new form among the lowest two that another learned potential found from those forms and 32 or more distortions. That search had two rounds, whose starts and forms are counted together, repeats included. The second had more and other distortions, and handed up to twice as many forms to r²SCAN. HSE06 relaxed the lowest of them and further starts, with the charge +2, +1, 0, −1 or −2. Each charge's lowest state was then solved again, in every functional, with a free spin and a search for lower electronic states. A charge counts only if it stays at the defect. Its periodic images are removed by this study's own solution of Komsa and Pasquarello's model, with a Gaussian charge and a fitted dipole between layers of calculated permittivity, lined up at the far atoms. As a check, HSE06 relaxed each state again in a cell of twice the area, without that search. A layer's band edges are calculated apart, in the same functional on a k-mesh, and lined up by the potential at its inner atoms. They are the bulk material's, and lack a thin layer's confinement, though a monolayer's are those of the lone sheet. A crystal's have r²SCAN's shift from spin–orbit coupling, which nothing else has, and a glass's lie in the tails of its bands. No energy has vibrations or temperature.", "known_errors": "Against 10 measured levels of dangling bonds at Si and SiC under SiO₂, HSE06 was 0.58 eV off on average (28% of the gap). That failed our check, as it did no better between like cases than predicting no change. On Si its +1/0 levels were on average 0.31 eV too low (28%), and its 0/−1 levels 0.13 eV too high (12%). On SiC those of a C adatom over a second-layer C, which may not be the measured centre, were 2.01 eV too high (62%). On the hollow site, which was tried afterwards, its +1/0 level was 0.43 eV too low (13%), and its 0/−1 level 0.92 eV too high (28%). Against 46 measured levels of main-group defects in bulk crystals, placed in the middle of such stacks' channels, HSE06 gave a value for 43, and was 0.13 eV off on average (7% of the gap). That missed our marks, but beat predicting no change between like cases. Against 24 measured levels of transition metals placed likewise, HSE06 was 0.18 eV off on average (13% of the gap). That passed our check. Against 9 measured levels in insulators, which are less surely assigned, HSE06 gave a value for 7, and was 0.54 eV off on average (8% of the insulator's calculated gap), mostly too low. That missed our marks, but beat predicting no change between like cases. Against 36 measured valence offsets at insulators, HSE06 was 0.73 eV off on average (36% of their size), mostly too low. That missed our marks, but beat predicting no change between like cases. HSE06's isotropic hyperfine couplings were a median of 22% from 9 measured ones. That missed our marks, but beat predicting no change between like cases. A 4×4 k-mesh moved r²SCAN's formation energies of seven defects by up to 0.03 eV (about 1%) in a stack on Si that is 12 Å wide, and a Si vacancy's by 0.18 eV (about 5%) in one of 11 Å. The search for forms had one round unless the method says two, and it can miss a lower one, above all in a glass. After one round, a harder search put some charge over 0.1 eV lower in r²SCAN in 18 of 70 random defects, by 0.55 eV on average (19% of those formation energies) and up to 1.3. After two, a third round did so in 8 of 50 others, by 0.47 eV on average (23% of those formation energies) and up to 1.0. A state with fewer than two unpaired electrons had our DFT code's light search for lower electronic states, and its standard one lowered none of 180 such states. In 139 defects, VASP's r²SCAN levels on the same structures differed by 0.02 eV on average (0.8% of the first layer's HSE06 gap).", "conventions": "Edges, levels and orbitals count from each functional's own valence edge of 4H-SiC, where that layer comes nearest to the defect. A formation energy has the Fermi level there, and exchanges atoms with graphite. A solid element has its r²SCAN structure, a dense k-mesh, and no spin unless it's Cr, Mn, Fe, Co or Ni. Atoms keep their numbers in the clean stack. The near atoms' places count from the defect's centre, with z across the layers. Each is at its periodic image nearest that, so a bond may cross the cell's edge. An IAO charge is an atom's charge in our DFT code's intrinsic atomic orbitals. A distortion includes any shift of whole layers against each other, which so small a cell can exaggerate.", "band_edges_eV": {"HSE06": {"4H-SiC": {"valence": 0.0, "conduction": 3.13}, "amorphous SiO₂": {"valence": -2.6, "conduction": 4.88}}, "HISS": {"4H-SiC": {"valence": 0.0, "conduction": 3.67}, "amorphous SiO₂": {"valence": -2.97, "conduction": 5.57}}, "TASK": {"4H-SiC": {"valence": 0.0, "conduction": 2.96}, "amorphous SiO₂": {"valence": -2.42, "conduction": 6.07}}, "r²SCAN": {"4H-SiC": {"valence": 0.0, "conduction": 2.6}, "amorphous SiO₂": {"valence": -2.16, "conduction": 4.2}}, "G₀W₀ from HSE06, in the bulk crystal, on HSE06's scale, with no like correction to the defect's levels": {"known_error": "G₀W₀'s edges aren't shown to be better than the hybrids'. It has no vertex terms or vibrations, its gap of Si is 1.41 eV, or 26% over the 1.12 measured at room temperature, and a start from r²SCAN made seven crystals' gaps 6 to 15% narrower.", "4H-SiC": {"valence": -0.68, "conduction": 3.01}}}, "lowest held charges as the Fermi level rises through the gap of 4H-SiC": {"HSE06": ["+2", "+1", "0", "−1", "−2"], "HISS": ["+2", "+1", "0", "−1", "−2"], "TASK": ["+2", "+1", "0", "−1", "−2"], "r²SCAN": ["+2", "+1", "0", "−1", "−2"]}, "charge_transition_levels": [{"charges": "+2/+1", "eV": {"HSE06": 0.88, "HISS": 1.01, "TASK": 0.78, "r²SCAN": 0.55}, "against 4H-SiC": {"in the gap": ["HSE06", "HISS", "TASK", "r²SCAN"]}, "in_HSE06": {"both_charges_can_be_the_lowest": true, "mass_weighted_distortion_angstrom_root_u": 15.4, "note": "The two charges differ in their bonds, so the distortion and any relaxation energy include that rebonding, which may have a barrier.", "from the edges of 4H-SiC, eV": {"over_valence": 0.88, "under_conduction": 2.26}, "from the edges of amorphous SiO₂, eV": {"over_valence": 3.47, "under_conduction": 4.0}, "at the fixed atoms of charge +2": {"vertical_level_eV": 1.47, "relaxation_energy_eV": 0.59}, "at the fixed atoms of charge +1": {"vertical_level_eV": 0.19, "relaxation_energy_eV": 0.68}, "eV in a cell of twice the area": 0.9}}, {"charges": "+1/0", "eV": {"HSE06": 1.53, "HISS": 1.74, "TASK": 1.27, "r²SCAN": 1.13}, "against 4H-SiC": {"in the gap": ["HSE06", "HISS", "TASK", "r²SCAN"]}, "in_HSE06": {"both_charges_can_be_the_lowest": true, "mass_weighted_distortion_angstrom_root_u": 1.1, "from the edges of 4H-SiC, eV": {"over_valence": 1.53, "under_conduction": 1.61}, "from the edges of amorphous SiO₂, eV": {"over_valence": 4.12, "under_conduction": 3.35}, "at the fixed atoms of charge +1": {"vertical_level_eV": 2.06, "relaxation_energy_eV": 0.53}, "at the fixed atoms of charge 0": {"vertical_level_eV": 1.04, "relaxation_energy_eV": 0.49}, "eV in a cell of twice the area": 1.55}}, {"charges": "0/−1", "eV": {"HSE06": 2.6, "HISS": 3.13, "TASK": 2.25, "r²SCAN": 2.28}, "against 4H-SiC": {"in the gap": ["HSE06", "HISS", "TASK", "r²SCAN"]}, "in_HSE06": {"both_charges_can_be_the_lowest": true, "mass_weighted_distortion_angstrom_root_u": 13.8, "note": "The two charges differ in their bonds, so the distortion and any relaxation energy include that rebonding, which may have a barrier.", "from the edges of 4H-SiC, eV": {"over_valence": 2.6, "under_conduction": 0.54}, "from the edges of amorphous SiO₂, eV": {"over_valence": 5.19, "under_conduction": 2.28}, "at the fixed atoms of charge 0": {"vertical_level_eV": 3.15, "relaxation_energy_eV": 0.55}, "at the fixed atoms of charge −1": {"vertical_level_eV": 1.39, "relaxation_energy_eV": 1.21}, "eV in a cell of twice the area": 2.61}}, {"charges": "−1/−2", "eV": {"HSE06": 2.85, "HISS": 3.31, "TASK": 2.51, "r²SCAN": 2.44}, "against 4H-SiC": {"in the gap": ["HSE06", "HISS", "TASK", "r²SCAN"]}, "in_HSE06": {"both_charges_can_be_the_lowest": true, "mass_weighted_distortion_angstrom_root_u": 1.1, "from the edges of 4H-SiC, eV": {"over_valence": 2.85, "under_conduction": 0.28}, "from the edges of amorphous SiO₂, eV": {"over_valence": 5.45, "under_conduction": 2.02}, "at the fixed atoms of charge −1": {"vertical_level_eV": 3.27, "relaxation_energy_eV": 0.42}, "at the fixed atoms of charge −2": {"vertical_level_eV": 2.39, "relaxation_energy_eV": 0.47}, "eV in a cell of twice the area": 2.85}}], "U = E(q+1) + E(q−1) − 2E(q), in eV, by q": {"+1": {"HSE06": 0.65, "HISS": 0.72, "TASK": 0.49, "r²SCAN": 0.58}, "0": {"HSE06": 1.07, "HISS": 1.4, "TASK": 0.99, "r²SCAN": 1.15}, "−1": {"HSE06": 0.26, "HISS": 0.17, "TASK": 0.26, "r²SCAN": 0.16}}, "charge_states": [{"charge": "+2", "formation_energy_eV": {"HSE06": 4.15, "HISS": 3.84, "r²SCAN": 4.69}, "in_HSE06": {"net_spin_moment_mu_B": 0, "atoms": [{"atom": "C252", "bonds_angstrom": {"C66": 1.257, "Si75": 1.884, "Si81": 1.889}, "bond_angles_degrees": [111.7, 111.8, 136.5], "iao_charge": -0.3}, {"atom": "C66", "bonds_angstrom": {"C252": 1.257, "Si49": 1.892, "Si65": 1.899}, "bond_angles_degrees": [111.3, 111.9, 136.8], "iao_charge": -0.28, "iao_charge_in_the_clean_stack": -1.06}, {"atom": "Si75", "bonds_angstrom": {"C94": 1.841, "C76": 1.845, "C62": 1.856, "C252": 1.884}, "bond_angles_degrees": [94.6, 95.6, 113.5, 115.2, 115.3, 118.5], "iao_charge": 1.11, "iao_charge_in_the_clean_stack": 1.05}, {"atom": "Si81", "bonds_angstrom": {"C98": 1.835, "C82": 1.846, "C86": 1.852, "C252": 1.889}, "bond_angles_degrees": [94.7, 95.6, 113.2, 114.5, 115.4, 119.2], "iao_charge": 1.11, "iao_charge_in_the_clean_stack": 1.06}], "new_bonds_angstrom": {"C66–C252": 1.26, "Si75–C252": 1.88, "Si81–C252": 1.89}, "broken_bonds_angstrom": {"C66–Si75": 2.62, "C66–Si81": 2.63}, "largest_move_of_a_host_atom_angstrom": {"within 5 Å": 0.64, "beyond": 0.1}, "localised_orbitals": [{"eV": 1.37, "spin": "both", "filling": 0.0, "share_on_the_near_atoms": 0.79, "largest_shares": {"C252": 0.39, "C66": 0.13}}, {"eV": 1.46, "spin": "both", "filling": 0.0, "share_on_the_near_atoms": 0.77, "largest_shares": {"C66": 0.41, "C252": 0.13}}], "included_correction_for_periodic_images_eV": 0.25, "near_atoms_angstrom": {"C68": [0.26, 0.4, -0.47], "Si67": [0.26, -1.49, -0.48], "Si89": [-0.59, 1.04, 1.08], "Si77": [2.05, 1.02, -0.49], "Si57": [-0.59, 1.01, -2.03], "C86": [-0.65, -2.13, 1.06], "C100": [0.27, 0.4, 2.61], "C82": [-2.38, 0.45, 1.08], "C74": [2.03, -2.13, -0.48], "Si81": [-2.32, -1.38, 1.33], "C54": [-0.56, -2.16, -2.05], "Si99": [0.26, -1.49, 2.63], "C88": [2.92, 0.4, 1.05], "C50": [-2.39, 0.36, -2.03], "C90": [-0.61, 2.91, 1.06], "Si109": [2.05, 1.03, 2.6], "Si49": [-2.25, -1.48, -2.3], "C252": [-3.55, -1.79, -0.04], "C66": [-3.04, -2.52, -0.93], "C98": [-3.32, -2.13, 2.67], "C76": [-5.1, 0.45, -0.48], "C94": [4.64, -2.13, 1.1], "Si65": [-3.26, -4.36, -0.55], "Si75": [5.32, -1.37, -0.44], "C62": [4.71, -2.13, -2.02]}}, "change of HSE06's formation energy in a cell of twice the area, eV": -0.01, "higher_forms_without_the_electronic_search": {"r²SCAN": [{"eV_higher": 0.05, "net_spin_moment_mu_B": 0, "new_bonds_angstrom": {"Si49–C252": 1.89, "C66–C252": 1.26, "Si81–C252": 1.88}, "broken_bonds_angstrom": {"Si49–C66": 2.6, "C66–Si81": 2.63}}, {"eV_higher": 0.12, "net_spin_moment_mu_B": 0, "new_bonds_angstrom": {"Si57–C252": 1.89, "Si67–C252": 1.89, "C68–C252": 1.26}, "broken_bonds_angstrom": {"Si57–C68": 2.63, "Si67–C68": 2.69}}, {"eV_higher": 0.34, "net_spin_moment_mu_B": 0, "new_bonds_angstrom": {"Si57–C252": 2.06, "Si67–C252": 1.95, "C68–C252": 1.24, "Si77–C252": 1.99}, "broken_bonds_angstrom": {"Si57–C68": 2.36, "Si67–C68": 2.48, "C68–Si77": 2.45}}, {"eV_higher": 1.73, "net_spin_moment_mu_B": 0, "new_bonds_angstrom": {"Si67–C252": 2.14, "C68–C252": 1.52, "Si81–C252": 2.18, "C82–C252": 1.53, "Si89–C252": 2.05}}]}}, {"charge": "+1", "formation_energy_eV": {"HSE06": 5.03, "HISS": 4.85, "r²SCAN": 5.24}, "in_HSE06": {"net_spin_moment_mu_B": 1, "atoms": [{"atom": "C252", "bonds_angstrom": {"C68": 1.303, "Si67": 1.824, "Si89": 1.84}, "bond_angles_degrees": [110.6, 114.0, 135.2], "iao_charge": -0.52}, {"atom": "Si67", "bonds_angstrom": {"C252": 1.824, "C86": 1.843, "C74": 1.857, "C54": 1.873}, "bond_angles_degrees": [92.9, 108.3, 108.6, 110.9, 115.1, 118.9], "iao_charge": 1.09, "iao_charge_in_the_clean_stack": 1.05}, {"atom": "C68", "bonds_angstrom": {"C252": 1.303, "Si77": 1.825, "Si57": 1.826}, "bond_angles_degrees": [109.9, 112.1, 138.0], "iao_charge": -0.38, "iao_charge_in_the_clean_stack": -1.07}, {"atom": "Si89", "bonds_angstrom": {"C82": 1.832, "C252": 1.84, "C100": 1.851, "C90": 1.878}, "bond_angles_degrees": [95.1, 100.0, 113.0, 114.3, 114.3, 117.8], "iao_charge": 1.1, "iao_charge_in_the_clean_stack": 1.07}], "new_bonds_angstrom": {"Si67–C252": 1.82, "C68–C252": 1.3, "Si89–C252": 1.84}, "broken_bonds_angstrom": {"Si67–C68": 2.64, "C68–Si89": 2.6}, "largest_move_of_a_host_atom_angstrom": {"within 5 Å": 0.68, "beyond": 0.11}, "hirshfeld_spins": {"C252": 0.38, "C68": 0.17, "Si67": 0.06}, "hyperfine_couplings_MHz": [{"atom": "C252", "isotope": "C-13", "isotropic": 32.7, "principal_values": [-17.8, -16.3, 132.3]}, {"atom": "Si57", "isotope": "Si-29", "isotropic": -75.0, "principal_values": [-90.0, -67.9, -67.2]}, {"atom": "Si77", "isotope": "Si-29", "isotropic": -71.6, "principal_values": [-87.3, -64.1, -63.3]}, {"atom": "C68", "isotope": "C-13", "isotropic": -6.8, "principal_values": [-36.5, -24.0, 39.9]}], "localised_orbitals": [{"eV": 0.34, "spin": "up", "filling": 1.0, "share_on_the_near_atoms": 0.78, "largest_shares": {"C252": 0.34, "C68": 0.18}}, {"eV": 1.92, "spin": "up", "filling": 0.0, "share_on_the_near_atoms": 0.76, "largest_shares": {"C68": 0.36, "C252": 0.17}}, {"eV": 2.11, "spin": "down", "filling": 0.0, "share_on_the_near_atoms": 0.75, "largest_shares": {"C68": 0.39, "C252": 0.12}}, {"eV": 2.39, "spin": "down", "filling": 0.0, "share_on_the_near_atoms": 0.76, "largest_shares": {"C252": 0.38, "C68": 0.1}}], "included_correction_for_periodic_images_eV": 0.06, "near_atoms_angstrom": {"C252": [0.06, 0.01, -0.03], "C68": [0.56, 0.79, -0.95], "Si89": [-0.78, 1.01, 1.27], "Si67": [0.25, -1.77, -0.38], "C86": [-0.68, -2.26, 1.14], "Si57": [-0.67, 1.19, -2.24], "Si77": [2.32, 1.12, -0.6], "C100": [0.25, 0.36, 2.66], "C82": [-2.49, 0.36, 1.1], "C54": [-0.61, -2.14, -2.0], "C74": [2.06, -2.16, -0.48], "Si99": [0.24, -1.55, 2.62], "Si81": [-2.43, -1.54, 1.08], "C90": [-0.63, 2.87, 1.04], "C88": [2.93, 0.4, 1.01], "C50": [-2.35, 0.42, -2.02], "Si109": [2.03, 1.01, 2.57]}}, "change of HSE06's formation energy in a cell of twice the area, eV": 0.02, "higher_forms_without_the_electronic_search": {"HSE06": [{"eV_higher": 0.04, "net_spin_moment_mu_B": 1, "new_bonds_angstrom": {"C66–C252": 1.31, "Si75–C252": 1.82, "Si81–C252": 1.83}, "broken_bonds_angstrom": {"C66–Si75": 2.6, "C66–Si81": 2.61}}], "r²SCAN": [{"eV_higher": 0.05, "net_spin_moment_mu_B": 1, "new_bonds_angstrom": {"C66–C252": 1.31, "Si75–C252": 1.82, "Si81–C252": 1.82}, "broken_bonds_angstrom": {"C66–Si75": 2.6, "C66–Si81": 2.61}}, {"eV_higher": 0.09, "net_spin_moment_mu_B": 1, "new_bonds_angstrom": {"Si49–C252": 1.83, "C66–C252": 1.31, "Si81–C252": 1.82}, "broken_bonds_angstrom": {"Si49–C66": 2.59, "C66–Si81": 2.61}}, {"eV_higher": 1.89, "net_spin_moment_mu_B": 1, "new_bonds_angstrom": {"Si67–C252": 2.05, "C68–C252": 1.58, "Si81–C252": 2.08, "C82–C252": 1.58, "Si89–C252": 1.94}}]}}, {"charge": "0", "formation_energy_eV": {"HSE06": 6.56, "HISS": 6.58, "r²SCAN": 6.37}, "in_HSE06": {"net_spin_moment_mu_B": 2, "atoms": [{"atom": "C252", "bonds_angstrom": {"C68": 1.358, "Si67": 1.78, "Si89": 1.782}, "bond_angles_degrees": [108.2, 114.3, 137.4], "iao_charge": -0.61}, {"atom": "C68", "bonds_angstrom": {"C252": 1.358, "Si77": 1.778, "Si57": 1.779}, "bond_angles_degrees": [111.0, 111.3, 137.3], "iao_charge": -0.64, "iao_charge_in_the_clean_stack": -1.07}, {"atom": "Si67", "bonds_angstrom": {"C252": 1.78, "C86": 1.858, "C54": 1.881, "C74": 1.883}, "bond_angles_degrees": [93.2, 109.1, 109.9, 110.8, 116.1, 116.6], "iao_charge": 1.08, "iao_charge_in_the_clean_stack": 1.05}, {"atom": "Si89", "bonds_angstrom": {"C252": 1.782, "C82": 1.853, "C100": 1.855, "C90": 1.894}, "bond_angles_degrees": [98.4, 98.5, 112.4, 112.9, 115.5, 117.5], "iao_charge": 1.08, "iao_charge_in_the_clean_stack": 1.07}], "new_bonds_angstrom": {"Si67–C252": 1.78, "C68–C252": 1.36, "Si89–C252": 1.78}, "broken_bonds_angstrom": {"Si67–C68": 2.55, "C68–Si89": 2.65}, "largest_move_of_a_host_atom_angstrom": {"within 5 Å": 0.69, "beyond": 0.12}, "hirshfeld_spins": {"C68": 0.54, "C252": 0.54, "Si67": 0.12, "Si89": 0.1}, "hyperfine_couplings_MHz": [{"atom": "C68", "isotope": "C-13", "isotropic": 17.6, "principal_values": [-15.3, -2.4, 70.5]}, {"atom": "C252", "isotope": "C-13", "isotropic": 12.0, "principal_values": [-19.4, -6.4, 61.8]}, {"atom": "Si89", "isotope": "Si-29", "isotropic": -46.9, "principal_values": [-56.8, -42.2, -41.8]}, {"atom": "Si67", "isotope": "Si-29", "isotropic": -44.0, "principal_values": [-51.0, -41.8, -39.3]}], "localised_orbitals": [{"eV": 1.0, "spin": "up", "filling": 1.0, "share_on_the_near_atoms": 0.8, "largest_shares": {"C252": 0.41, "C68": 0.11}}, {"eV": 1.19, "spin": "up", "filling": 1.0, "share_on_the_near_atoms": 0.75, "largest_shares": {"C68": 0.42, "C252": 0.12}}, {"eV": 3.09, "spin": "down", "filling": 0.0, "share_on_the_near_atoms": 0.7, "largest_shares": {"C252": 0.33, "C68": 0.07, "Si67": 0.05}}, {"eV": 3.38, "spin": "down", "filling": 0.0, "share_on_the_near_atoms": 0.61, "largest_shares": {"C68": 0.32, "C252": 0.07}}], "included_correction_for_periodic_images_eV": 0.0, "near_atoms_angstrom": {"C252": [0.0, 0.0, 0.0], "C68": [0.58, 0.72, -0.99], "Si67": [0.2, -1.73, -0.38], "Si89": [-0.75, 0.98, 1.28], "Si57": [-0.61, 1.14, -2.25], "Si77": [2.26, 1.14, -0.6], "C86": [-0.69, -2.28, 1.15], "C100": [0.25, 0.36, 2.72], "C82": [-2.49, 0.36, 1.12], "C74": [2.04, -2.15, -0.48], "C54": [-0.62, -2.15, -2.02], "Si99": [0.23, -1.54, 2.62], "Si81": [-2.43, -1.54, 1.09], "C90": [-0.63, 2.86, 1.05], "C88": [2.92, 0.41, 1.01], "C50": [-2.34, 0.42, -2.03], "Si109": [2.02, 1.0, 2.57]}}, "change of HSE06's formation energy in a cell of twice the area, eV": 0.03, "higher_forms_without_the_electronic_search": {"r²SCAN": [{"eV_higher": 0.38, "net_spin_moment_mu_B": 0, "new_bonds_angstrom": {"Si57–C252": 1.79, "C68–C252": 1.34, "Si77–C252": 1.79}, "broken_bonds_angstrom": {"Si57–C68": 2.68, "C68–Si77": 2.52}}, {"eV_higher": 0.43, "net_spin_moment_mu_B": 0, "new_bonds_angstrom": {"C68–C252": 1.34, "Si77–C252": 1.79, "Si89–C252": 1.79}, "broken_bonds_angstrom": {"C68–Si77": 2.52, "C68–Si89": 2.67}}, {"eV_higher": 0.49, "net_spin_moment_mu_B": 0, "new_bonds_angstrom": {"Si57–C252": 1.8, "Si67–C252": 1.93, "C68–C252": 1.36, "Si77–C252": 1.98}, "broken_bonds_angstrom": {"Si57–C68": 2.85}}, {"eV_higher": 0.52, "net_spin_moment_mu_B": 0, "new_bonds_angstrom": {"Si49–C252": 1.84, "C66–C252": 1.37, "Si69–C252": 2.05, "Si81–C252": 1.82}, "broken_bonds_angstrom": {"Si49–C66": 2.48, "C66–Si81": 2.55}}, {"eV_higher": 0.56, "net_spin_moment_mu_B": 0, "new_bonds_angstrom": {"Si69–C252": 2.03, "Si81–C252": 1.9, "C82–C252": 1.36, "Si89–C252": 1.8}, "broken_bonds_angstrom": {"C82–Si89": 2.84}}, {"eV_higher": 0.8, "net_spin_moment_mu_B": 0, "new_bonds_angstrom": {"Si57–C252": 1.87, "C68–C252": 1.36, "Si77–C252": 1.89, "Si89–C252": 1.89}, "broken_bonds_angstrom": {"Si57–C68": 2.86}}]}}, {"charge": "−1", "formation_energy_eV": {"HSE06": 9.16, "HISS": 9.72, "r²SCAN": 8.65}, "in_HSE06": {"net_spin_moment_mu_B": 1, "atoms": [{"atom": "C252", "bonds_angstrom": {"C66": 1.412, "Si81": 1.72, "Si69": 1.967}, "bond_angles_degrees": [102.8, 126.3, 130.8], "iao_charge": -0.71}, {"atom": "C66", "bonds_angstrom": {"C252": 1.412, "Si65": 1.832, "Si75": 1.852, "Si49": 1.856}, "bond_angles_degrees": [83.8, 84.0, 116.2, 118.2, 119.7, 125.4], "iao_charge": -0.8, "iao_charge_in_the_clean_stack": -1.06}, {"atom": "Si81", "bonds_angstrom": {"C252": 1.72, "C86": 1.857, "C98": 1.864, "C82": 1.888}, "bond_angles_degrees": [83.6, 108.5, 110.0, 115.2, 117.1, 117.3], "iao_charge": 1.03, "iao_charge_in_the_clean_stack": 1.06}], "new_bonds_angstrom": {"C66–C252": 1.41, "Si69–C252": 1.97, "Si81–C252": 1.72}, "broken_bonds_angstrom": {"C66–Si81": 2.85}, "largest_move_of_a_host_atom_angstrom": {"within 5 Å": 0.51, "beyond": 0.12}, "hirshfeld_spins": {"C252": 0.36, "C66": 0.11, "Si81": 0.06, "Si49": 0.06}, "hyperfine_couplings_MHz": [{"atom": "C252", "isotope": "C-13", "isotropic": 31.4, "principal_values": [-14.9, -13.9, 123.1]}, {"atom": "Si49", "isotope": "Si-29", "isotropic": -31.9, "principal_values": [-37.8, -30.4, -27.4]}, {"atom": "Si75", "isotope": "Si-29", "isotropic": -29.1, "principal_values": [-34.2, -27.8, -25.2]}, {"atom": "Si81", "isotope": "Si-29", "isotropic": 27.7, "principal_values": [25.8, 26.9, 30.5]}], "localised_orbitals": [{"eV": 1.14, "spin": "up", "filling": 1.0, "share_on_the_near_atoms": 0.72, "largest_shares": {"C252": 0.26, "C66": 0.11, "Si69": 0.06, "Si81": 0.06}}, {"eV": 1.3, "spin": "down", "filling": 1.0, "share_on_the_near_atoms": 0.73, "largest_shares": {"C252": 0.27, "C66": 0.11, "Si69": 0.06, "Si81": 0.06}}, {"eV": 1.53, "spin": "up", "filling": 1.0, "share_on_the_near_atoms": 0.78, "largest_shares": {"C252": 0.35, "C66": 0.14}}, {"eV": 3.23, "spin": "down", "filling": 0.0, "share_on_the_near_atoms": 0.71, "largest_shares": {"C252": 0.31, "C66": 0.09}}], "included_correction_for_periodic_images_eV": 0.07, "near_atoms_angstrom": {"C68": [0.25, 0.4, -0.46], "Si67": [0.23, -1.5, -0.46], "Si89": [-0.54, 1.09, 1.12], "Si77": [2.04, 1.01, -0.5], "Si57": [-0.65, 0.99, -2.02], "C86": [-0.52, -2.13, 1.14], "C82": [-2.25, 0.55, 1.27], "C100": [0.35, 0.42, 2.64], "Si81": [-2.18, -1.33, 1.41], "C74": [2.02, -2.13, -0.48], "C54": [-0.67, -2.16, -2.01], "Si99": [0.36, -1.48, 2.64], "C88": [2.95, 0.4, 1.04], "C90": [-0.58, 2.96, 1.07], "C50": [-2.4, 0.35, -2.1], "C252": [-3.06, -1.29, -0.07], "Si69": [-3.24, 0.64, -0.4], "Si109": [2.1, 1.04, 2.59], "Si49": [-2.46, -1.55, -2.17], "C66": [-3.54, -2.33, -0.89], "C98": [-3.25, -2.13, 2.71], "Si65": [-3.33, -4.12, -0.55], "Si75": [-5.18, -1.53, -0.6]}}, "change of HSE06's formation energy in a cell of twice the area, eV": 0.05, "higher_forms_without_the_electronic_search": {"HSE06": [{"eV_higher": 0.19, "net_spin_moment_mu_B": 1, "new_bonds_angstrom": {"Si67–C252": 1.73, "C68–C252": 1.39, "Si89–C252": 1.74}, "broken_bonds_angstrom": {"Si67–C68": 2.46, "C68–Si89": 2.67}}], "r²SCAN": [{"eV_higher": 0.04, "net_spin_moment_mu_B": 1, "new_bonds_angstrom": {"Si57–C252": 1.77, "Si67–C252": 1.93, "C68–C252": 1.42, "Si77–C252": 1.84}, "broken_bonds_angstrom": {"Si57–C68": 2.83}}, {"eV_higher": 0.07, "net_spin_moment_mu_B": 1, "new_bonds_angstrom": {"Si49–C252": 1.91, "C50–C252": 1.43, "Si57–C252": 1.87, "Si69–C252": 1.76}, "broken_bonds_angstrom": {"C50–Si69": 2.86}}, {"eV_higher": 0.13, "net_spin_moment_mu_B": 1, "new_bonds_angstrom": {"Si69–C252": 1.74, "Si81–C252": 1.81, "C82–C252": 1.42}, "broken_bonds_angstrom": {"Si69–C82": 2.89}}, {"eV_higher": 0.16, "net_spin_moment_mu_B": 1, "new_bonds_angstrom": {"C68–C252": 1.4, "Si77–C252": 1.76, "Si89–C252": 1.76}, "broken_bonds_angstrom": {"C68–Si77": 2.59, "C68–Si89": 2.61}}, {"eV_higher": 0.27, "net_spin_moment_mu_B": 1, "new_bonds_angstrom": {"Si57–C252": 1.76, "C68–C252": 1.4, "Si89–C252": 1.76}, "broken_bonds_angstrom": {"Si57–C68": 2.6, "C68–Si89": 2.59}}, {"eV_higher": 0.37, "net_spin_moment_mu_B": 1, "new_bonds_angstrom": {"Si57–C252": 1.79, "C68–C252": 1.41, "Si77–C252": 1.78, "Si89–C252": 1.96}, "broken_bonds_angstrom": {"Si57–C68": 2.59, "C68–Si77": 2.61}}]}}, {"charge": "−2", "formation_energy_eV": {"HSE06": 12.01, "HISS": 13.02, "r²SCAN": 11.1}, "in_HSE06": {"net_spin_moment_mu_B": 0, "atoms": [{"atom": "C252", "bonds_angstrom": {"C66": 1.467, "Si81": 1.695, "Si69": 1.912, "Si75": 2.025}, "bond_angles_degrees": [60.6, 90.6, 102.8, 127.0, 129.0, 137.0], "iao_charge": -0.98}, {"atom": "C66", "bonds_angstrom": {"C252": 1.467, "Si65": 1.787, "Si49": 1.806, "Si75": 1.826}, "bond_angles_degrees": [75.0, 84.5, 115.5, 120.9, 120.9, 124.8], "iao_charge": -0.9, "iao_charge_in_the_clean_stack": -1.06}, {"atom": "Si81", "bonds_angstrom": {"C252": 1.695, "C86": 1.872, "C98": 1.874, "C82": 1.89}, "bond_angles_degrees": [84.7, 108.8, 113.2, 113.8, 115.7, 117.2], "iao_charge": 1.03, "iao_charge_in_the_clean_stack": 1.06}], "new_bonds_angstrom": {"C66–C252": 1.47, "Si69–C252": 1.91, "Si75–C252": 2.03, "Si81–C252": 1.7}, "broken_bonds_angstrom": {"C66–Si81": 2.86}, "largest_move_of_a_host_atom_angstrom": {"within 5 Å": 0.58, "beyond": 0.14}, "localised_orbitals": [{"eV": 0.88, "spin": "both", "filling": 1.0, "share_on_the_near_atoms": 0.5, "largest_shares": {"C70": 0.14, "C66": 0.12, "C252": 0.11, "C82": 0.1}}, {"eV": 1.71, "spin": "both", "filling": 1.0, "share_on_the_near_atoms": 0.72, "largest_shares": {"C252": 0.24, "C66": 0.14, "Si81": 0.07, "Si69": 0.05}}, {"eV": 2.48, "spin": "both", "filling": 1.0, "share_on_the_near_atoms": 0.76, "largest_shares": {"C252": 0.33, "C66": 0.12, "Si75": 0.05}}], "included_correction_for_periodic_images_eV": 0.26, "near_atoms_angstrom": {"C68": [0.25, 0.4, -0.46], "Si67": [0.22, -1.5, -0.46], "Si89": [-0.55, 1.08, 1.11], "Si77": [2.03, 1.0, -0.5], "Si57": [-0.66, 0.99, -2.02], "C86": [-0.54, -2.14, 1.15], "C82": [-2.26, 0.54, 1.26], "C100": [0.35, 0.41, 2.64], "Si81": [-2.22, -1.35, 1.37], "C74": [2.02, -2.13, -0.48], "C54": [-0.67, -2.16, -2.0], "Si99": [0.35, -1.49, 2.63], "C88": [2.95, 0.39, 1.04], "C90": [-0.58, 2.95, 1.07], "C50": [-2.41, 0.34, -2.11], "Si69": [-3.25, 0.58, -0.41], "C252": [-3.15, -1.29, -0.04], "Si109": [2.1, 1.03, 2.58], "Si49": [-2.46, -1.57, -2.13], "C66": [-3.54, -2.39, -0.94], "C98": [-3.23, -2.15, 2.73], "Si65": [-3.33, -4.13, -0.56], "Si75": [-5.1, -1.52, -0.55]}}, "change of HSE06's formation energy in a cell of twice the area, eV": 0.04, "higher_forms_without_the_electronic_search": {"r²SCAN": [{"eV_higher": 0.16, "net_spin_moment_mu_B": 0, "new_bonds_angstrom": {"Si67–C252": 1.88, "C68–C252": 1.5, "Si77–C252": 1.87, "Si89–C252": 1.73}, "broken_bonds_angstrom": {"C68–Si89": 2.87}}, {"eV_higher": 0.25, "net_spin_moment_mu_B": 0, "new_bonds_angstrom": {"Si57–C252": 1.72, "Si67–C252": 1.86, "C68–C252": 1.51, "Si89–C252": 1.88}, "broken_bonds_angstrom": {"Si57–C68": 2.89}}, {"eV_higher": 0.84, "net_spin_moment_mu_B": 0, "new_bonds_angstrom": {"Si57–C252": 1.77, "C68–C252": 1.45, "Si77–C252": 1.77, "Si89–C252": 1.96}, "broken_bonds_angstrom": {"Si57–C68": 2.63, "C68–Si77": 2.63}}]}}], "to_add_to_HSE06's_formation_energies_eV": {"with C from 4H-SiC that is in equilibrium with the element Si": 0.55}, "agreement_of_the_functionals": {"formation_energies_of_one_sign": "5 of 5"}, "run_times": ["r²SCAN relaxation in our DFT code, 65 runs (251 to 252 atoms): 35 to 580 s each on 16 vCPUs (AMD EPYC, AMD EPYC 9755, Intel Xeon, Intel Xeon Platinum 8488C).", "search of the defect's forms with the learned potential PET-MAD, 2 runs (252 atoms): 465 to 503 s each on 16 vCPUs (AMD EPYC).", "r²SCAN single point with a search for lower states in our DFT code, 6 runs (251 to 252 atoms): 76 to 281 s each on 16 vCPUs (AMD EPYC).", "r²SCAN rough single points on the proposed forms in our DFT code, 8 runs (252 atoms): 66 to 258 s each on 16 vCPUs (AMD EPYC, Intel Xeon).", "r²SCAN relaxation in our DFT code (252 atoms): 13 s on one H100.", "relaxations with a learned potential, and not DFT, 10 runs (252 atoms): 6 to 19 s each on one shared H100.", "HSE06 relaxation in our DFT code, 10 runs (251 to 252 atoms): 164 to 1,296 s each on 16 vCPUs (AMD EPYC, Intel Xeon, Intel Xeon 6975P-C).", "HSE06 single point with a search for lower states in our DFT code (251 atoms): 25 s on one H200.", "HSE06 single point with a search for lower states in our DFT code, 13 runs (252 atoms): 868 to 2,214 s each on 16 vCPUs (AMD EPYC, Intel Xeon).", "HISS single point with a search for lower states in our DFT code, 5 runs (252 atoms): 641 to 2,017 s each on 16 vCPUs (AMD EPYC, Intel Xeon).", "HISS single point with a search for lower states in our DFT code (251 atoms): 45 s on one H200.", "TASK single point with a search for lower states in our DFT code, 6 runs (251 to 252 atoms): 71 to 471 s each on 16 vCPUs (AMD EPYC, Intel Xeon, Intel Xeon 6975P-C).", "HSE06 relaxation in our DFT code (502 atoms): 31 s on one H200.", "HSE06 relaxation in our DFT code, 2 runs (503 atoms): 407 to 457 s each on 32 vCPUs (AMD EPYC).", "HSE06 relaxation in our DFT code, 3 runs (503 atoms): 45 to 64 s each on one H100."]}